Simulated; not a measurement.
{"formula": "CaY5Zn6", "space_group": "Cmmm", "property": "Bader charges", "method": {"name": "r²SCAN, with Bader's analysis of the density", "program": "our DFT code", "known_error": "In our tests on over 100 crystals, our DFT code's and VASP's mean charges of an element differed by 0.01 e in the median, and by about 0.3 e at most, in perchlorates, where our DFT code's match a calculation with all the electrons."}, "notes": ["Sites are numbered by element in the order of the structure's list, and are given only where an element's atoms differ by 0.05 e or more.", "A Bader charge is not an oxidation state: in a salt it's usually smaller, and in an alloy it also counts how the atoms share the space.", "Our own script averages the atoms' charges, and gives any maximum of the density on a bond between two like atoms of a non-metal or metalloid to those atoms.", "Electrons between the atoms, as in an electride, count as an atom's unless the density has a maximum there."], "values": {"mean_charges_e": {"Ca": 1.3, "Y": 1.49, "Zn": -1.45}, "charges_of_unlike_sites_e": {"Zn1": -1.5, "Zn2": -1.43}, "mean_basin_volumes_Å3": {"Ca": 14.5, "Y": 17.8, "Zn": 28.4}}, "structure": {"cell": {"a": 5.069, "b": 15.183, "c": 7.121}, "sites": [["Ca", "2a", 0, 0, 0], ["Y", "2d", 0, 0, 0.5], ["Y", "4i", 0, 0.3356, 0], ["Y", "4j", 0, 0.3336, 0.5], ["Zn", "4l", 0, 0.5, 0.2613], ["Zn", "8n", 0, 0.1698, 0.2522]], "relaxed_in": "r²SCAN", "starting_structure": "a calculated one from the Alexandria database"}, "ground_state": {"method": "r²SCAN", "program": "our DFT code", "energy_above_hull_meV_per_atom": 6, "magnetic_order": "none"}, "run_times": {"this_property": ["Our DFT code, r²SCAN single point with Bader charges (12 atoms, 320 k-points): 20 s on 16 vCPUs (AMD EPYC)."]}}